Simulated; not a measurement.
{"formula": "YIn3S6", "space_group": "P2_1/m", "property": "infrared spectrum", "method": {"name": "r²SCAN, from the harmonic vibrations at Γ and the Born charges", "program": "dft", "known_error": "In our tests of r²SCAN on 200 measured infrared and Raman lines of 41 crystals, half of the frequencies were within 1.6% and nine in ten within 7%, soft ones worst, but no intensity was compared with a measurement."}, "notes": ["By symmetry, the optical modes are 20Ag + 10Bg, seen in Raman spectra alone; and 9Au + 18Bu, seen in infrared spectra alone.", "Only a few kinds of bond are examined in naming a mode's motion, so it may also stretch others.", "The lines are at their harmonic, transverse frequencies. Stability away from Γ wasn't calculated. Intensities are areas, averaged over directions and for a mole of the formula as it's written. A relative one has the largest as 100, and is null where symmetry forbids the line. Brackets give the direction of the field that is absorbed. Only the main shares of the kinetic energy are given.", "The remaining notes are on the crystal's structure and ground state.", "The gap in r²SCAN is typically 20 to 30% too narrow, by our tests."], "values": {"infrared_active_lines": 27, "strongest_line_cm-1": 179, "its_intensity_km_per_mol": 1221, "total_intensity_km_per_mol": 5145, "highest_polar_longitudinal_frequency_cm-1": 345, "lines": [{"frequency_cm-1": 41, "symmetry": "Au (∥ b)", "relative_intensity": 0, "raman_active": false, "kinetic_energy": "In 71%, S 22%"}, {"frequency_cm-1": 48, "symmetry": "Bg", "relative_intensity": null, "raman_active": true, "kinetic_energy": "In 82%, S 18%"}, {"frequency_cm-1": 62, "symmetry": "Ag", "relative_intensity": null, "raman_active": true, "kinetic_energy": "In 85%"}, {"frequency_cm-1": 63, "symmetry": "Bu (⊥ b)", "relative_intensity": 0, "raman_active": false, "kinetic_energy": "In 81%"}, {"frequency_cm-1": 66, "symmetry": "Au (∥ b)", "relative_intensity": 0, "raman_active": false, "kinetic_energy": "In 86%"}, {"frequency_cm-1": 67, "symmetry": "Bg", "relative_intensity": null, "raman_active": true, "kinetic_energy": "In 85%"}, {"frequency_cm-1": 67, "symmetry": "Ag", "relative_intensity": null, "raman_active": true, "kinetic_energy": "In 70%, S 16%"}, {"frequency_cm-1": 73, "symmetry": "Bg", "relative_intensity": null, "raman_active": true, "kinetic_energy": "In 88%"}, {"frequency_cm-1": 74, "symmetry": "Ag", "relative_intensity": null, "raman_active": true, "kinetic_energy": "In 84%"}, {"frequency_cm-1": 82, "symmetry": "Bu (⊥ b)", "relative_intensity": 0, "raman_active": false, "kinetic_energy": "In 65%, Y 19%, S 17%"}, {"frequency_cm-1": 86, "symmetry": "Au (∥ b)", "relative_intensity": 2, "raman_active": false, "kinetic_energy": "Y 49%, In 31%, S 20%"}, {"frequency_cm-1": 90, "symmetry": "Bu (⊥ b)", "relative_intensity": 11, "raman_active": false, "kinetic_energy": "In 70%, S 21%"}, {"frequency_cm-1": 102, "symmetry": "Ag", "relative_intensity": null, "raman_active": true, "kinetic_energy": "In 67%, Y 17%, S 16%"}, {"frequency_cm-1": 103, "symmetry": "Bg", "relative_intensity": null, "raman_active": true, "kinetic_energy": "Y 88%"}, {"frequency_cm-1": 119, "symmetry": "Ag", "relative_intensity": null, "raman_active": true, "kinetic_energy": "In 75%"}, {"frequency_cm-1": 128, "symmetry": "Bu (⊥ b)", "relative_intensity": 7, "raman_active": false, "kinetic_energy": "In 44%, S 32%, Y 24%"}, {"frequency_cm-1": 133, "symmetry": "Ag", "relative_intensity": null, "raman_active": true, "kinetic_energy": "In 57%, Y 29%"}, {"frequency_cm-1": 135, "symmetry": "Bu (⊥ b)", "relative_intensity": 5, "raman_active": false, "kinetic_energy": "In 38%, S 37%, Y 25%"}, {"frequency_cm-1": 144, "symmetry": "Ag", "relative_intensity": null, "raman_active": true, "kinetic_energy": "S 78%, In 19%"}, {"frequency_cm-1": 145, "symmetry": "Bu (⊥ b)", "relative_intensity": 3, "raman_active": false, "kinetic_energy": "In 56%, S 43%"}, {"frequency_cm-1": 155, "symmetry": "Au (∥ b)", "relative_intensity": 4, "raman_active": false, "kinetic_energy": "S 92%", "motion": "stretches In–S"}, {"frequency_cm-1": 159, "symmetry": "Bu (⊥ b)", "relative_intensity": 11, "raman_active": false, "kinetic_energy": "S 39%, Y 31%, In 30%"}, {"frequency_cm-1": 161, "symmetry": "Ag", "relative_intensity": null, "raman_active": true, "kinetic_energy": "Y 67%, In 18%, S 15%"}, {"frequency_cm-1": 173, "symmetry": "Bg", "relative_intensity": null, "raman_active": true, "kinetic_energy": "S 96%", "motion": "stretches In–S"}, {"frequency_cm-1": 176, "symmetry": "Bu (⊥ b)", "relative_intensity": 38, "raman_active": false, "kinetic_energy": "S 67%, Y 26%"}, {"frequency_cm-1": 179, "symmetry": "Au (∥ b)", "relative_intensity": 100, "raman_active": false, "kinetic_energy": "S 75%, Y 19%", "motion": "stretches In–S"}, {"frequency_cm-1": 186, "symmetry": "Ag", "relative_intensity": null, "raman_active": true, "kinetic_energy": "In 53%, Y 29%, S 18%"}, {"frequency_cm-1": 190, "symmetry": "Bu (⊥ b)", "relative_intensity": 40, "raman_active": false, "kinetic_energy": "S 83%", "motion": "stretches In–S"}, {"frequency_cm-1": 190, "symmetry": "Ag", "relative_intensity": null, "raman_active": true, "kinetic_energy": "S 88%", "motion": "stretches In–S"}, {"frequency_cm-1": 202, "symmetry": "Bg", "relative_intensity": null, "raman_active": true, "kinetic_energy": "S 94%"}, {"frequency_cm-1": 205, "symmetry": "Bu (⊥ b)", "relative_intensity": 73, "raman_active": false, "kinetic_energy": "S 78%"}, {"frequency_cm-1": 207, "symmetry": "Au (∥ b)", "relative_intensity": 13, "raman_active": false, "kinetic_energy": "S 85%"}, {"frequency_cm-1": 210, "symmetry": "Ag", "relative_intensity": null, "raman_active": true, "kinetic_energy": "S 91%", "motion": "stretches In–S"}, {"frequency_cm-1": 213, "symmetry": "Au (∥ b)", "relative_intensity": 15, "raman_active": false, "kinetic_energy": "S 86%", "motion": "stretches In–S"}, {"frequency_cm-1": 221, "symmetry": "Bu (⊥ b)", "relative_intensity": 26, "raman_active": false, "kinetic_energy": "S 84%, In 16%", "motion": "stretches In–S"}, {"frequency_cm-1": 225, "symmetry": "Bg", "relative_intensity": null, "raman_active": true, "kinetic_energy": "S 88%", "motion": "stretches In–S"}, {"frequency_cm-1": 233, "symmetry": "Bu (⊥ b)", "relative_intensity": 27, "raman_active": false, "kinetic_energy": "S 88%", "motion": "stretches In–S"}, {"frequency_cm-1": 237, "symmetry": "Ag", "relative_intensity": null, "raman_active": true, "kinetic_energy": "S 93%", "motion": "stretches In–S"}, {"frequency_cm-1": 245, "symmetry": "Bg", "relative_intensity": null, "raman_active": true, "kinetic_energy": "S 93%"}, {"frequency_cm-1": 246, "symmetry": "Ag", "relative_intensity": null, "raman_active": true, "kinetic_energy": "S 93%"}, {"frequency_cm-1": 255, "symmetry": "Ag", "relative_intensity": null, "raman_active": true, "kinetic_energy": "S 95%", "motion": "stretches In–S"}, {"frequency_cm-1": 257, "symmetry": "Au (∥ b)", "relative_intensity": 17, "raman_active": false, "kinetic_energy": "S 86%", "motion": "stretches In–S"}, {"frequency_cm-1": 262, "symmetry": "Bg", "relative_intensity": null, "raman_active": true, "kinetic_energy": "S 87%", "motion": "stretches In–S"}, {"frequency_cm-1": 262, "symmetry": "Bu (⊥ b)", "relative_intensity": 5, "raman_active": false, "kinetic_energy": "S 82%, In 16%", "motion": "stretches In–S"}, {"frequency_cm-1": 263, "symmetry": "Ag", "relative_intensity": null, "raman_active": true, "kinetic_energy": "S 95%"}, {"frequency_cm-1": 273, "symmetry": "Au (∥ b)", "relative_intensity": 6, "raman_active": false, "kinetic_energy": "S 89%", "motion": "stretches In–S"}, {"frequency_cm-1": 280, "symmetry": "Bg", "relative_intensity": null, "raman_active": true, "kinetic_energy": "S 89%", "motion": "stretches In–S"}, {"frequency_cm-1": 281, "symmetry": "Bu (⊥ b)", "relative_intensity": 4, "raman_active": false, "kinetic_energy": "S 90%", "motion": "stretches In–S"}, {"frequency_cm-1": 284, "symmetry": "Ag", "relative_intensity": null, "raman_active": true, "kinetic_energy": "S 86%", "motion": "stretches In–S"}, {"frequency_cm-1": 288, "symmetry": "Bu (⊥ b)", "relative_intensity": 3, "raman_active": false, "kinetic_energy": "S 90%", "motion": "stretches In–S"}, {"frequency_cm-1": 302, "symmetry": "Ag", "relative_intensity": null, "raman_active": true, "kinetic_energy": "S 95%", "motion": "stretches In–S"}, {"frequency_cm-1": 303, "symmetry": "Ag", "relative_intensity": null, "raman_active": true, "kinetic_energy": "S 88%", "motion": "stretches In–S"}, {"frequency_cm-1": 306, "symmetry": "Bu (⊥ b)", "relative_intensity": 1, "raman_active": false, "kinetic_energy": "S 92%", "motion": "stretches In–S"}, {"frequency_cm-1": 312, "symmetry": "Bu (⊥ b)", "relative_intensity": 1, "raman_active": false, "kinetic_energy": "S 88%"}, {"frequency_cm-1": 321, "symmetry": "Ag", "relative_intensity": null, "raman_active": true, "kinetic_energy": "S 97%", "motion": "stretches In–S"}, {"frequency_cm-1": 333, "symmetry": "Bu (⊥ b)", "relative_intensity": 7, "raman_active": false, "kinetic_energy": "S 95%", "motion": "stretches In–S"}, {"frequency_cm-1": 343, "symmetry": "Ag", "relative_intensity": null, "raman_active": true, "kinetic_energy": "S 91%", "motion": "stretches In–S"}]}, "structure": {"cell": {"a": 10.85, "b": 3.852, "c": 11.221, "beta": 111.95}, "sites": [["Y", "2e", 0.2019, 0.25, 0.051], ["In", "2e", 0.334, 0.25, 0.4387], ["In", "2e", 0.5962, 0.25, 0.1692], ["In", "2e", 0.9824, 0.25, 0.7048], ["S", "2e", 0.1049, 0.25, 0.4515], ["S", "2e", 0.2396, 0.25, 0.7976], ["S", "2e", 0.5616, 0.25, 0.3961], ["S", "2e", 0.5895, 0.25, 0.9283], ["S", "2e", 0.7606, 0.25, 0.7449], ["S", "2e", 0.9631, 0.25, 0.101]], "relaxed_in": "r²SCAN", "starting_structure": "a calculated one from the Alexandria database"}, "ground_state": {"method": "r²SCAN", "program": "dft", "energy_above_hull_meV_per_atom": 34, "magnetic_order": "none"}, "notes_on_the_results": {"notes": ["The Born charges, as means over directions and each element's atoms, are 3.87 for Y, 3.71 for In and −2.50 for S. A line's dipole needn't follow from the mean Born charges, since their principal values run from 2.73 to 4.23 for In and from −3.28 to −1.65 for S."]}, "run_times": {"this_property": ["r²SCAN DFPT Γ-point phonons, permittivity and Born charges with their ground state (20 atoms, 40 k-points, further k-points of its own for the field's response): 5.2 min on 4 vCPUs (AMD EPYC)."]}}